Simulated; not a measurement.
{"formula": "HfZrBiSb", "space_group": "P-3m1", "property": "orbital make-up of the electronic states", "method": {"name": "r²SCAN+rVV10, with Löwdin's projections of the states", "program": "our DFT code", "known_error": "In our tests on 61 crystals, our DFT code and VASP agreed within 0.05 eV on a centre and 1 point on a share nine times in ten, but another choice of orbitals often changes a share by 10 to 60% of itself, and typically moves a centre by 0.1 eV, or by 0.3 for an early metal's d and 0.7 for a metal's p."}, "notes": ["Our DFT code projects the states on free atoms' orbitals, made orthogonal by Löwdin's method, and our own script averages over energy, so counts and shares are approximate.", "A shell's centre is the mean energy of the middle 80% of its filled states, over all its element's atoms, and its marks are the means around their 10% and 90% points. Its count includes its share of the bonds, so a formally empty shell has one too.", "Energies are from the Fermi level, and states are counted down to −17 eV. A shell may have gaps between its marks, so its centre is a mean and needn't be a level. Weight in a distant band can pull a mark far out, and the centre too.", "Densities of states are of both spins, and are converged to about 5%, except beside narrow peaks and in dips. Those at the Fermi level are averaged over about 0.1 eV, so beside a steep edge they take in its tail.", "The rest of the states lies in shells that aren't named, such as most elements' outer s, or in no orbital, as between the atoms. Most metals' empty p shells aren't projected on, so their neighbours' counts and shares take in part of that weight.", "These states are calculated without spin–orbit coupling, which would split Bi 6p, Hf 5d and Sb 5p."], "values": {"filled_shells": {"Hf 5d": {"electrons_per_atom": 3.1, "centre_eV": -2.72, "lower_mark_eV": null, "upper_mark_eV": -0.4}, "Zr 4d": {"electrons_per_atom": 3.2, "centre_eV": -2.5, "lower_mark_eV": -6.5, "upper_mark_eV": -0.4}, "Bi 6s": {"electrons_per_atom": 1.6, "centre_eV": -11.56, "lower_mark_eV": -12.2, "upper_mark_eV": -10.0}, "Bi 6p": {"electrons_per_atom": 3.6, "centre_eV": -3.15, "lower_mark_eV": -5.1, "upper_mark_eV": -1.7}, "Sb 5s": {"electrons_per_atom": 1.5, "centre_eV": -10.54, "lower_mark_eV": -11.2, "upper_mark_eV": -9.0}, "Sb 5p": {"electrons_per_atom": 3.7, "centre_eV": -3.86, "lower_mark_eV": -5.5, "upper_mark_eV": -2.5}}, "states_at_the_fermi_level_per_eV_per_atom": 0.35, "mean_states_per_eV_per_atom_in_ranges_from_the_fermi_level": {"−1.5 to 0 eV": 0.38, "−0.3 to 0 eV": 0.35, "0 to 0.3 eV": 0.33, "0 to 1.5 eV": 0.82}, "shares_at_the_fermi_level_percent": {"Hf 5d": 45, "Zr 4d": 45, "Bi 6p": 3, "Sb 5p": 2, "the rest": 5}, "states_at_the_fermi_level_per_eV_per_atom_of_its_element": {"Hf 5d": 0.64, "Zr 4d": 0.63, "Bi 6s": 0.004, "Bi 6p": 0.043, "Sb 5s": 0.001, "Sb 5p": 0.03}}, "structure": {"cell": {"a": 4.138, "c": 13.555}, "sites": [["Hf", "2d", "1/3", "2/3", 0.1133], ["Zr", "2d", "1/3", "2/3", 0.3854], ["Bi", "2d", "1/3", "2/3", 0.7528], ["Sb", "1a", 0, 0, 0], ["Sb", "1b", 0, 0, 0.5]], "relaxed_in": "r²SCAN+rVV10", "starting_structure": "a calculated one from the Open Quantum Materials Database"}, "ground_state": {"method": "r²SCAN+rVV10", "program": "our DFT code", "energy_above_hull_meV_per_atom": 72, "magnetic_order": "none"}, "notes_on_the_results": {"notes": ["Part of Hf 5d lies far down, among the s bands, which pull its lower mark down to −7.7 eV, so that isn't given as a value.", "Within 1.5 eV of the Fermi level the density of states, per eV and atom and averaged over about 0.1 eV, is highest (1.66) at the upper end of that range. Within 1.5 eV of the Fermi level it is lowest (0.22) at −1.30 eV."]}, "run_times": {"this_property": ["Our DFT code, r²SCAN+rVV10 single point with density of states (8 atoms, 300 k-points, 1,620-point k-mesh for the density of states): 31 s on 16 vCPUs (Intel Xeon)."]}}